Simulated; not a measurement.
{"formula": "TiCo", "space_group": "Pm-3m", "property": "the elastic constants, and the bulk, shear and Young's moduli", "method": {"name": "small strains, starting from the crystal as relaxed in AM05", "program": "VASP 6.6.1", "run_in": "AM05", "as_run": ["VASP strained the relaxed crystal, in AM05."], "in_general": "The cell is strained slightly along each independent direction, its atoms are relaxed, and the elastic constants are read from the stresses, in the ground state's own method and magnetic order. The moduli are Hill's means for a dense polycrystal at 0 K. They say how a perfect crystal gives at first, and nothing of when it yields or breaks. Our DFT code, VASP or ABINIT gives the forces and stresses, and our own scripts fit the constants to them. Outside our DFT code they also relax the atoms, and they correct VASP's stress for its cutoff."}, "notes": ["VASP strained the relaxed crystal, in AM05."], "caution": "Some of these results are doubtful; see the notes after them.", "structure": {"cell": {"a": 2.931}, "sites": [["Ti", "1a", 0, 0, 0], ["Co", "1b", 0.5, 0.5, 0.5]], "relaxed_in": "AM05", "starting_structure": "a calculated one from the Materials Project"}, "values": {"bulk_modulus_in_GPa": 196, "shear_modulus_in_GPa": 39, "Young's_modulus_in_GPa": 109}, "notes_on_the_results": {"notes": ["Elastic constants in GPa (atoms relaxed under strains of about 2%): C₁₁ = 221, C₁₂ = 183, C₄₄ = 61.6.", "A polycrystal, by Hill's mean: bulk modulus 196 GPa, shear modulus 38.8 GPa, Young's modulus 109 GPa, Poisson's ratio 0.41. The crystal is so anisotropic that the mean is only a rough guide, since Reuss's and Voigt's bounds put the shear modulus between 32.9 and 44.7 GPa."]}, "run_times": {"this_calculation": ["The learned potential PET-OMat, finite-difference Hessian to precondition DFT's relaxation, 2 runs (2 atoms): 1 s each on 4 vCPUs (AMD EPYC).", "VASP, AM05 relaxation in a fixed cell for the elastic constants, 2 runs (2 atoms, 28×28×28 k-mesh, 1 step): 4.1 to 5.5 min each on 16 vCPUs.", "Together these used 2.5 vCPU-hours."]}}